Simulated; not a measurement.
{"material": "Ca₀.₅Pb₀.₅Zr₀.₇₅Sn₀.₂₅O₃/Ba₀.₅Sr₀.₅TiO₃ on Ca₀.₅Pb₀.₅Zr₀.₇₅Sn₀.₂₅O₃(001)", "family": "junctions of perovskite oxides", "design": {"substrate": "Ca0.5Pb0.5Zr0.75Sn0.25O3", "face": "001", "first": "Ca0.5Pb0.5Zr0.75Sn0.25O3", "second": "Ba0.5Sr0.5TiO3"}, "junction": "Ca₀.₅Pb₀.₅Zr₀.₇₅Sn₀.₂₅O₃/Ba₀.₅Sr₀.₅TiO₃ on Ca₀.₅Pb₀.₅Zr₀.₇₅Sn₀.₂₅O₃(001)", "structure": "perovskite", "substrate": "Ca₀.₅Pb₀.₅Zr₀.₇₅Sn₀.₂₅O₃", "face": "(001)", "method": {"program": "dft", "version": "0.2.0 for most permittivities and relaxations of superlattices", "settings": "PAW at 520 eV. Each layer is relaxed in r²SCAN as a strained bulk crystal. Its band edges are those of a dielectric-dependent hybrid, which is PBE0 with its share of exact exchange set once to the inverse of the layer's electronic permittivity in r²SCAN. r²SCAN adds the shifts from a finer k-mesh and from spin–orbit coupling. The potentials at the atoms of an r²SCAN superlattice line up the two layers, whose middles are held while the interfaces relax, and the barriers are the mean of its two interfaces'."}, "check_against_measurements": {"summary": "The barrier for holes was compared with five measured junctions (Schafranek et al., 2011; Treske et al., 2015; Baniecki et al., 2017; Kim et al., 2019; Hoffmann et al., 2026), which are too few for a verdict. Two of the five are photoemission values that their authors think 0.3 and 0.4 eV too small, and two more junctions were left out since laboratories disagree. Its mean error was 0.58 eV in a value, more than the measured values' mean size of 0.34 eV, and 0.43 eV in a change between two junctions, which beats predicting no change (0.73 eV) only through one of the five. Two barriers calculated as 1.1 eV were measured as 0.16 and 0.30 eV, and one calculated as −0.54 eV as 0.15 eV. HSE06, which hadn't been chosen beforehand, did better on the same five, with 0.37 eV in a value and 0.16 eV in a change. The barrier for electrons did worse than predicting no change, with a mean error of 1.2 eV on six junctions, whose values were derived from valence offsets and gaps, or from tunnelling fits that their authors call underestimates (Kim et al., 2017 and 2019; Cho et al., 2021). Alloys and the gaps are unchecked.", "properties": {"barrier for holes": {"bar": "missed, with too few cases, an error in a change of 0.43 eV, against a bar of 0.35 and 0.73 for predicting no change, and an error in a value of 0.58 eV, against a bar of 0.17", "least_change_taken_as_resolved": "0.75 eV"}}, "failed": {"barrier for electrons": "an error in a change of 0.83 eV, against a bar of 0.13 and 0.27 for predicting no change"}}, "warnings": "An alloy is one small ordered cell, the interfaces are undoped, and the atoms don't vibrate. Whether a layer could be grown, or would relax its strain, separate or take another structure, is untested. Each bulk layer keeps a centre of inversion, so a ferroelectric is calculated unpolarised. The superlattice's free planes can polarise. In five junctions with a titanate, barring their moves in the plane changed the r²SCAN line-up by up to 0.05 eV. Relaxed in the DFT code's r²SCAN, eleven alloys' lattice constants lay from 0.1% below to 0.8% above the interpolated ones, so an alloy's strains can be out by that much. Two B cations in equal amounts are in rock-salt order, whose gap may be far from a random alloy's. The layers share an AO plane at one interface and a BO₂ plane at the other, and the barriers are the mean of the two. Those planes leave no charge even where the cations' valences differ, so any electron gas is left out.", "definitions": "The barrier for electrons is the second layer's conduction edge less the first's, and that for holes is the first's valence edge less the second's. Of the four methods, the last is the result, and the only one that the check against measurements speaks of. The substrate only sets the lattice in the plane. Strain is positive under tension, against a lattice that in an alloy is interpolated linearly between calculated ones.", "barriers_from_the_first_layer_into_the_second_eV": {"r²SCAN": {"electrons": -1.973, "holes": 0.487}, "HSE06": {"electrons": -1.9, "holes": 0.735}, "dielectric-dependent hybrid": {"electrons": -2.006, "holes": 0.502}, "that hybrid with spin–orbit coupling": {"electrons": -1.81, "holes": 0.506}}, "calculated_alignment": "staggered (type II)", "layers": [{"material": "Ca₀.₅Pb₀.₅Zr₀.₇₅Sn₀.₂₅O₃", "is_an_ordered_model_of_an_alloy": true, "strains_along_the_cell_vectors_in_the_plane_percent": [0.0, 0.0], "principal_strains_in_the_plane_percent": [0.0, 0.0], "strain_along_the_growth_percent": 0.08, "mean_bonds_A": {"Zr–O": 2.1, "Sn–O": 2.07}, "mean_B_O_B_angles_degrees": {"in the plane": 152.0, "across the plane": 151.3}, "electronic_permittivity_r2scan": 4.91, "share_of_exact_exchange": 0.204, "orbitals_of_the_edges_r2scan": {"valence": {"O 2p": 0.739, "Pb 6s": 0.25}, "conduction": {"O 2s": 0.125, "O 2p": 0.11, "Zr 5s": 0.01, "Zr 4d": 0.455, "Sn 5s": 0.229, "Pb 6p": 0.069}}, "gap_eV": {"r²SCAN": 3.539, "HSE06": 4.285, "dielectric-dependent hybrid": 4.635, "that hybrid with spin–orbit coupling": 4.429}, "structure_before_relaxing_A": {"symbols": ["O", "O", "O", "O", "O", "O", "O", "O", "O", "O", "O", "O", "Zr", "Zr", "Zr", "Sn", "Ca", "Pb", "Ca", "Pb"], "cell": [[5.738, 0.0, 0.0], [0.0, 5.738, 0.0], [0.0, 0.0, 8.114]], "positions": [[1.29105, 1.57795, -0.202869], [4.16005, 1.29105, 0.202869], [1.57795, 4.44695, -0.202869], [4.44695, 4.16005, 0.202869], [0.286873, 0.0, 2.0285], [2.582127, 2.869, 2.0285], [1.29105, 1.57795, 4.259869], [4.16005, 1.29105, 3.854131], [1.57795, 4.44695, 4.259869], [4.44695, 4.16005, 3.854131], [-0.286873, 0.0, 6.0855], [3.155873, 2.869, 6.0855], [0.0, 0.0, 0.0], [2.869, 2.869, 0.0], [0.0, 0.0, 4.057], [2.869, 2.869, 4.057], [2.869, 0.0, 2.0285], [0.0, 2.869, 2.0285], [2.869, 0.0, 6.0855], [0.0, 2.869, 6.0855]]}, "structure_after_relaxing_A": {"symbols": ["O", "O", "O", "O", "O", "O", "O", "O", "O", "O", "O", "O", "Zr", "Zr", "Zr", "Sn", "Ca", "Pb", "Ca", "Pb"], "cell": [[5.738, 0.0, 0.0], [0.0, 5.738, 0.0], [0.006313, 0.022147, 8.120283]], "positions": [[1.202579, 1.693456, 7.785511], [4.0087, 1.145845, 0.407202], [1.735612, 4.614302, 7.713082], [4.541734, 4.066691, 0.334773], [0.551178, 0.014379, 2.03383], [2.441324, 3.10792, 2.04664], [1.273131, 1.629949, 4.416938], [4.038867, 1.20694, 3.662118], [1.705446, 4.553207, 4.458165], [4.471181, 4.130198, 3.703346], [5.193134, 0.007768, 6.086454], [3.302989, 2.652227, 6.073643], [0.0, 0.0, 0.0], [2.869, 2.869, 0.0], [0.003156, 0.011074, 4.060142], [2.872156, 2.880074, 4.060142], [2.907685, -0.216512, 2.060029], [-0.060429, 2.749983, 2.039328], [2.836627, 0.238659, 6.060255], [0.066742, 3.010164, 6.080956]]}}, {"material": "Ba₀.₅Sr₀.₅TiO₃", "is_an_ordered_model_of_an_alloy": true, "strains_along_the_cell_vectors_in_the_plane_percent": [2.72, 2.72], "principal_strains_in_the_plane_percent": [2.72, 2.72], "strain_along_the_growth_percent": -1.68, "mean_bonds_A": {"Ti–O": 2.0}, "mean_B_O_B_angles_degrees": {"in the plane": 178.1, "across the plane": 179.9}, "electronic_permittivity_r2scan": 5.91, "share_of_exact_exchange": 0.169, "orbitals_of_the_edges_r2scan": {"valence": {"O 2p": 0.998}, "conduction": {"Ti 3d": 0.999}}, "gap_eV": {"r²SCAN": 2.052, "HSE06": 3.12, "dielectric-dependent hybrid": 3.131, "that hybrid with spin–orbit coupling": 3.125}, "structure_before_relaxing_A": {"symbols": ["O", "O", "O", "O", "O", "O", "O", "O", "O", "O", "O", "O", "Ti", "Ti", "Ti", "Ti", "Ba", "Sr", "Ba", "Sr"], "cell": [[5.738, 0.0, 0.0], [0.0, 5.738, 0.0], [0.0, 0.0, 7.773763]], "positions": [[1.29105, 1.57795, -0.194339], [4.16005, 1.29105, 0.194339], [1.57795, 4.44695, -0.194339], [4.44695, 4.16005, 0.194339], [0.286907, 0.0, 1.943441], [2.582093, 2.869, 1.943441], [1.29105, 1.57795, 4.081221], [4.16005, 1.29105, 3.692543], [1.57795, 4.44695, 4.081221], [4.44695, 4.16005, 3.692543], [-0.286907, 0.0, 5.830323], [3.155907, 2.869, 5.830323], [0.0, 0.0, 0.0], [2.869, 2.869, 0.0], [0.0, 0.0, 3.886882], [2.869, 2.869, 3.886882], [2.869, 0.0, 1.943441], [0.0, 2.869, 1.943441], [2.869, 0.0, 5.830323], [0.0, 2.869, 5.830323]]}, "structure_after_relaxing_A": {"symbols": ["O", "O", "O", "O", "O", "O", "O", "O", "O", "O", "O", "O", "Ti", "Ti", "Ti", "Ti", "Ba", "Sr", "Ba", "Sr"], "cell": [[5.738, 0.0, 0.0], [0.0, 5.738, 0.0], [0.0, 0.0, 7.767061]], "positions": [[1.411342, 1.457652, 7.765709], [4.326648, 1.457616, 0.001776], [1.411352, 4.280384, 7.765285], [4.326658, 4.280348, 0.001352], [0.002159, 2.2e-05, 1.941765], [2.866449, 2.869325, 1.941765], [1.411342, 1.457652, 3.884882], [4.326648, 1.457616, 3.881754], [1.411352, 4.280384, 3.885306], [4.326658, 4.280348, 3.882178], [5.735841, -2.2e-05, 5.825296], [2.871551, 2.868675, 5.825296], [-0.0, 0.0, 0.0], [2.869, 2.869, 0.0], [-0.0, 0.0, 3.88353], [2.869, 2.869, 3.88353], [2.868935, 4.3e-05, 1.941765], [0.000798, 2.86943, 1.941765], [2.869065, -4.3e-05, 5.825296], [-0.000798, 2.86857, 5.825296]]}}], "superlattice": {"thicknesses_A": {"Ba₀.₅Sr₀.₅TiO₃": 21.4, "Ca₀.₅Pb₀.₅Zr₀.₇₅Sn₀.₂₅O₃": 26.4}, "atoms_held": [1, 3, 6, 8, 11, 14, 17, 20, 23, 26, 29, 31, 34, 36, 39, 42, 45, 48, 51, 53, 56, 59, 63, 66, 70, 73, 76, 79, 82, 85, 89, 92, 95, 98, 102, 105, 108, 111, 115, 118], "structure_before_relaxing_A": {"symbols": ["O", "O", "O", "O", "O", "O", "O", "O", "O", "O", "O", "O", "O", "O", "O", "O", "O", "O", "O", "O", "O", "O", "O", "O", "O", "O", "O", "O", "O", "O", "O", "O", "O", "Ti", "Ti", "Ti", "Ti", "Ti", "Ti", "Ti", "Ti", "Ti", "Ti", "Ti", "Ba", "Ba", "Ba", "Sr", "Sr", "Sr", "Ba", "Ba", "Sr", "Sr", "Sr", "O", "O", "O", "O", "O", "O", "O", "O", "O", "O", "O", "O", "O", "O", "O", "O", "O", "O", "O", "O", "O", "O", "O", "O", "O", "O", "O", "O", "O", "O", "O", "O", "O", "O", "O", "O", "O", "O", "O", "Zr", "Zr", "Zr", "Zr", "Zr", "Zr", "Zr", "Zr", "Zr", "Zr", "Sn", "Sn", "Sn", "Ca", "Ca", "Ca", "Pb", "Pb", "Pb", "Ca", "Ca", "Ca", "Ca", "Pb", "Pb", "Pb"], "cell": [[5.738, 0.0, 0.0], [0.0, 5.738, 0.0], [0.020517, 0.071978, 47.750338]], "positions": [[1.431859, 1.52963, 47.748986], [1.411342, 1.457652, 7.765709], [1.411342, 1.457652, 15.53277], [4.326648, 1.457616, 7.768837], [4.326648, 1.457616, 15.535898], [1.431869, 4.352362, 47.748562], [1.411352, 4.280384, 7.765285], [1.411352, 4.280384, 15.532346], [4.326658, 4.280348, 7.768413], [4.326658, 4.280348, 15.535474], [0.002159, 5.738022, 1.941765], [5.740159, 5.738022, 9.708826], [5.740159, 5.738022, 17.475887], [2.866449, 2.869325, 1.941765], [2.866449, 2.869325, 9.708826], [2.866449, 2.869325, 17.475887], [1.411342, 1.457652, 3.884882], [1.411342, 1.457652, 11.651943], [1.411342, 1.457652, 19.419004], [4.326648, 1.457616, 3.881754], [4.326648, 1.457616, 11.648815], [4.326648, 1.457616, 19.415876], [1.411352, 4.280384, 3.885306], [1.411352, 4.280384, 11.652367], [1.411352, 4.280384, 19.419428], [4.326658, 4.280348, 3.882178], [4.326658, 4.280348, 11.649239], [4.326658, 4.280348, 19.4163], [5.735841, 5.737978, 5.825296], [5.735841, 5.737978, 13.592357], [2.871551, 2.868675, 5.825296], [2.871551, 2.868675, 13.592357], [2.871551, 2.868675, 21.359418], [0.0, 0.0, 0.0], [5.738, 5.738, 7.767061], [5.738, 5.738, 15.534122], [2.869, 2.869, 7.767061], [2.869, 2.869, 15.534122], [5.738, 5.738, 3.88353], [5.738, 5.738, 11.650591], [5.738, 5.738, 19.417652], [2.869, 2.869, 3.88353], [2.869, 2.869, 11.650591], [2.869, 2.869, 19.417652], [2.868935, 5.738043, 1.941765], [2.868935, 5.738043, 9.708826], [2.868935, 5.738043, 17.475887], [5.738798, 2.86943, 1.941765], [5.738798, 2.86943, 9.708826], [5.738798, 2.86943, 17.475887], [2.869065, 5.737957, 5.825296], [2.869065, 5.737957, 13.592357], [5.737202, 2.86857, 5.825296], [5.737202, 2.86857, 13.592357], [5.737202, 2.86857, 21.359418], [1.197845, 1.676846, 23.054716], [1.204158, 1.698993, 31.174999], [1.210471, 1.72114, 39.295282], [4.010279, 1.151382, 23.79669], [4.016592, 1.173529, 31.916973], [4.022905, 1.195676, 40.037256], [4.0087, 1.145845, 0.407202], [1.730878, 4.597692, 22.982287], [1.73719, 4.619839, 31.10257], [1.743503, 4.641986, 39.222853], [4.543313, 4.072228, 23.724261], [4.549626, 4.094375, 31.844544], [4.555938, 4.116522, 39.964827], [4.541734, 4.066691, 0.334773], [0.552757, 5.757916, 25.423318], [0.55907, 5.780063, 33.543601], [0.565382, 0.06421, 41.663884], [2.442902, 3.113457, 25.436128], [2.449216, 3.135604, 33.556411], [2.455528, 3.157751, 41.676694], [1.27471, 1.635486, 27.806426], [1.281023, 1.657633, 35.926709], [1.287336, 1.67978, 44.046992], [4.040445, 1.212477, 27.051606], [4.046758, 1.234624, 35.171889], [4.053071, 1.256771, 43.292172], [1.707025, 4.558744, 27.847653], [1.713338, 4.580891, 35.967936], [1.719651, 4.603038, 44.088219], [4.47276, 4.135735, 27.092834], [4.479072, 4.157882, 35.213117], [4.485386, 4.180029, 43.3334], [5.1884, 5.729158, 21.355659], [5.194712, 5.751305, 29.475942], [5.201026, 5.773452, 37.596225], [5.207339, 5.795599, 45.716508], [3.304568, 2.657764, 29.463131], [3.310881, 2.679911, 37.583414], [3.317194, 2.702058, 45.703697], [5.739579, 5.743537, 23.389488], [5.745892, 5.765684, 31.509771], [5.752205, 5.787831, 39.630054], [2.870579, 2.874537, 23.389488], [2.876892, 2.896684, 31.509771], [2.883205, 2.918831, 39.630054], [2.869, 2.869, -0.0], [5.742735, 5.754611, 27.44963], [5.749048, 5.776758, 35.569913], [5.755361, 5.798905, 43.690196], [2.873734, 2.885611, 27.44963], [2.880048, 2.907758, 35.569913], [2.88636, 2.929905, 43.690196], [2.909264, 5.527025, 25.449517], [2.915576, 5.549172, 33.5698], [2.92189, 5.571319, 41.690083], [5.67915, 2.75552, 25.428816], [5.685463, 2.777667, 33.549099], [5.691776, 2.799814, 41.669382], [2.831893, 0.222049, 21.32946], [2.838206, 0.244196, 29.449743], [2.844518, 0.266343, 37.570026], [2.850832, 0.28849, 45.690309], [0.068321, 3.015701, 29.470444], [0.074634, 3.037848, 37.590727], [0.080947, 3.059995, 45.71101]]}, "structure_after_relaxing_A": {"symbols": ["O", "O", "O", "O", "O", "O", "O", "O", "O", "O", "O", "O", "O", "O", "O", "O", "O", "O", "O", "O", "O", "O", "O", "O", "O", "O", "O", "O", "O", "O", "O", "O", "O", "Ti", "Ti", "Ti", "Ti", "Ti", "Ti", "Ti", "Ti", "Ti", "Ti", "Ti", "Ba", "Ba", "Ba", "Sr", "Sr", "Sr", "Ba", "Ba", "Sr", "Sr", "Sr", "O", "O", "O", "O", "O", "O", "O", "O", "O", "O", "O", "O", "O", "O", "O", "O", "O", "O", "O", "O", "O", "O", "O", "O", "O", "O", "O", "O", "O", "O", "O", "O", "O", "O", "O", "O", "O", "O", "O", "Zr", "Zr", "Zr", "Zr", "Zr", "Zr", "Zr", "Zr", "Zr", "Zr", "Sn", "Sn", "Sn", "Ca", "Ca", "Ca", "Pb", "Pb", "Pb", "Ca", "Ca", "Ca", "Ca", "Pb", "Pb", "Pb"], "cell": [[5.738, 0.0, 0.0], [0.0, 5.738, 0.0], [0.020517, 0.071978, 47.750338]], "positions": [[1.423855, 1.481818, 47.477627], [1.411342, 1.457652, 7.765709], [1.34279, 1.415784, 15.543656], [4.326648, 1.457616, 7.768837], [4.268198, 1.491643, 15.588305], [1.573291, 4.53008, 47.396325], [1.411352, 4.280384, 7.765285], [1.353962, 4.308006, 15.49586], [4.326658, 4.280348, 7.768413], [4.273239, 4.243858, 15.555509], [0.144535, 5.666994, 1.936552], [5.740159, 5.738022, 9.708826], [5.759716, 5.649996, 17.503858], [2.671965, 2.854286, 1.962457], [2.866449, 2.869325, 9.708826], [2.703868, 2.913305, 17.482191], [1.385965, 1.406358, 3.937797], [1.411342, 1.457652, 11.651943], [1.443363, 1.362923, 19.517664], [4.366115, 1.410663, 3.814744], [4.326648, 1.457616, 11.648815], [4.368234, 1.56872, 19.219334], [1.421106, 4.221493, 3.962193], [1.411352, 4.280384, 11.652367], [1.353574, 4.330291, 19.616492], [4.260511, 4.220949, 3.831777], [4.326658, 4.280348, 11.649239], [4.191903, 4.323099, 19.470088], [5.703807, 5.698366, 5.829439], [5.735841, 5.737978, 13.592357], [2.905384, 2.838369, 5.837697], [2.871551, 2.868675, 13.592357], [3.087496, 2.568505, 21.330844], [-0.05173, 0.071515, -0.100721], [5.738, 5.738, 7.767061], [5.885427, 5.725731, 15.548796], [2.869, 2.869, 7.767061], [3.019467, 2.873911, 15.551822], [5.751327, 5.902829, 3.856222], [5.738, 5.738, 11.650591], [5.893691, 5.757197, 19.462433], [2.830636, 3.016127, 3.898003], [2.869, 2.869, 11.650591], [3.067446, 2.85814, 19.429729], [2.859194, 5.782501, 1.935992], [2.868935, 5.738043, 9.708826], [2.936868, 5.736506, 17.487376], [5.726776, 2.964941, 2.022836], [5.738798, 2.86943, 9.708826], [5.87032, 2.884778, 17.449168], [2.874004, 5.77259, 5.842233], [2.869065, 5.737957, 13.592357], [5.717029, 2.934425, 5.869283], [5.737202, 2.86857, 13.592357], [5.781959, 2.901755, 21.266261], [1.093544, 1.780146, 23.219131], [1.204158, 1.698993, 31.174999], [1.214278, 1.718091, 39.294917], [3.981435, 1.095613, 23.742827], [4.016592, 1.173529, 31.916973], [4.023525, 1.197124, 40.037133], [4.381802, 1.37908, 0.155951], [1.777065, 4.62771, 22.928224], [1.73719, 4.619839, 31.10257], [1.741606, 4.640436, 39.215095], [4.620139, 3.997029, 23.479393], [4.549626, 4.094375, 31.844544], [4.554878, 4.118569, 39.964566], [4.483391, 4.250913, 0.115868], [0.527373, 5.69755, 25.407256], [0.55907, 5.780063, 33.543601], [0.565114, 0.045598, 41.664426], [2.483341, 3.155423, 25.421608], [2.449216, 3.135604, 33.556411], [2.454849, 3.169632, 41.665309], [1.27851, 1.642783, 27.762662], [1.281023, 1.657633, 35.926709], [1.277158, 1.684246, 44.011136], [4.03813, 1.222956, 27.043793], [4.046758, 1.234624, 35.171889], [4.045063, 1.235221, 43.295685], [1.700211, 4.56518, 27.847918], [1.713338, 4.580891, 35.967936], [1.72486, 4.603573, 44.094165], [4.461894, 4.158545, 27.110459], [4.479072, 4.157882, 35.213117], [4.499628, 4.164664, 43.358846], [5.373858, 5.875535, 21.312087], [5.199528, 5.763363, 29.473686], [5.201026, 5.773452, 37.596225], [5.301791, 5.785152, 45.749958], [3.300277, 2.656873, 29.460889], [3.310881, 2.679911, 37.583414], [3.29658, 2.700771, 45.645696], [5.798602, 5.731376, 23.373666], [5.745892, 5.765684, 31.509771], [5.752167, 5.789235, 39.629004], [2.862136, 2.839707, 23.379508], [2.876892, 2.896684, 31.509771], [2.885774, 2.920973, 39.621108], [2.89901, 2.933314, -0.099732], [5.728175, 5.761365, 27.448283], [5.749048, 5.776758, 35.569913], [5.765705, 5.801106, 43.687748], [2.880839, 2.900144, 27.445306], [2.880048, 2.907758, 35.569913], [2.878079, 2.924238, 43.661608], [2.896928, 5.555013, 25.467527], [2.915576, 5.549172, 33.5698], [2.924551, 5.575216, 41.685228], [5.714229, 2.773445, 25.350674], [5.685463, 2.777667, 33.549099], [5.693988, 2.807393, 41.680267], [2.996403, 0.084014, 21.238174], [2.83619, 0.244693, 29.444899], [2.844518, 0.266343, 37.570026], [2.823952, 0.285062, 45.695754], [0.072326, 3.014418, 29.452767], [0.074634, 3.037848, 37.590727], [0.069083, 3.078086, 45.788122]]}}, "run_times": ["r²SCAN relaxation of a strained layer in the DFT code, 4 runs (20 atoms): 33 to 160 s each on 16 vCPUs (Intel Xeon).", "r²SCAN bands and permittivity of a strained layer in the DFT code, 2 runs (20 atoms): 200 to 229 s each on 16 vCPUs (Intel Xeon).", "r²SCAN, HSE06, dielectric-dependent hybrid and spin–orbit levels of a strained layer in the DFT code, 2 runs (20 atoms): 244 to 360 s each on 16 vCPUs (Intel Xeon).", "r²SCAN relaxation of the superlattice (120 atoms): 565 s on 16 vCPUs (Intel Xeon)."]}